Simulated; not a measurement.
{"formula": "Ba5Sb2O2", "space_group": "P4/mmm", "property": "Mössbauer parameters", "of": {"nucleus": "121Sb"}, "method": {"name": "r²SCAN+rVV10", "program": "dft", "known_error": "In our tests its isomer shifts missed 16 measured ones by 0.5 mm/s on average, and its quadrupole couplings missed 83 measured ones of various elements, three of them Sb's, by 10% in the median."}, "notes": ["The parameters are for atoms at rest. Velocities are for the γ ray of 37.13 keV. The coupling is eQVzz, for the ground level's tabulated quadrupole moment Q of −543 mb (Stone, IAEA, INDC(NDS)-0833, 2021). A site's number counts its element's sites in the structure's order.", "The isomer shift is against InSb, from the density at the nucleus by a straight line that is fitted to the measured shifts of 16 sites. In our tests that line put InSb itself at +0.47 mm/s, and not at zero. How well it ranks similar crystals hasn't been tested.", "Spin–orbit coupling is left out, which can move the gradients at and beside Sb. In our tests it moved some heavy elements' by next to nothing, and Bi's in Bi₂Se₃ by over half.", "The remaining notes are on the crystal's structure and ground state.", "Without spin–orbit coupling, a narrow gap in r²SCAN+rVV10 of a compound of Sb, Te, Hg or Tl can be too wide as well as too narrow.", "With spin–orbit coupling a gap in r²SCAN+rVV10 is usually too narrow, so it needn't be nearer the real one than the gap without."], "structure": {"cell": {"a": 5.334, "c": 10.475}, "sites": [["Ba", "1a", 0, 0, 0], ["Ba", "4i", 0, 0.5, 0.2817], ["Sb", "1c", 0.5, 0.5, 0], ["Sb", "1d", 0.5, 0.5, 0.5], ["O", "2g", 0, 0, 0.2432]], "relaxed_in": "r²SCAN+rVV10", "starting_structure": "a calculated one from the Alexandria database"}, "values": {"sites": {"Sb1": {"isomer_shift_mm_per_s": 1.18, "quadrupole_coupling_mm_per_s": -2.39, "Vzz_1e21_V_per_m2": 5.45, "asymmetry": 0, "Vzz_axis": "along c"}, "Sb2": {"isomer_shift_mm_per_s": 1.37, "quadrupole_coupling_mm_per_s": -1.34, "Vzz_1e21_V_per_m2": 3.07, "asymmetry": 0, "Vzz_axis": "along c"}}, "mean_isomer_shift_mm_per_s": 1.27}, "ground_state": {"method": "r²SCAN+rVV10", "program": "dft", "energy_above_hull_meV_per_atom": 42, "magnetic_order": "none"}, "notes_on_the_results": {"notes": ["By Löwdin's projections, Sb1's valence shell holds 1.57 s and 3.98 p electrons, of which the p orbital along the axis of Vzz holds 1.30 electrons, and the two across it 1.34 each on average; Sb2's valence shell holds 1.49 s and 3.99 p electrons, of which the p orbital along the axis of Vzz holds 1.28 electrons, and the two across it 1.36 each on average. These counts move charge from anions to cations, so they compare only between sites with like neighbours, and to about 0.03 electron. In our tests an imbalance of under 0.2 electron followed the gradient poorly. In a few test crystals an s electron was worth about −19 mm/s of shift, and a p electron +1."]}, "run_times": {"this_property": ["r²SCAN+rVV10 single point with electric field gradients (9 atoms, 128 k-points): 13 s on 4 vCPUs (AMD EPYC).", "r²SCAN+rVV10 single point (9 atoms, 128 k-points): 19 s on 4 vCPUs (AMD EPYC).", "Together these used 2.1 vCPU-minutes."]}}